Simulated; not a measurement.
{"formula": "ZrCrB4", "space_group": "Cmmm", "property": "plasma frequency and Fermi velocity", "method": {"name": "r²SCAN", "program": "The DFT code and BoltzTraP2 26.3.1", "known_error": "In our tests on 28 metals, its plasma frequencies missed the measured ones by 13% in the median and were mostly too high, most of all in the magnets Fe and FeSn, at 1.7 and 2.6 times the measured."}, "notes": ["BoltzTraP2 interpolated the bands from 420 irreducible k-points. The sums over the Fermi surface are at 300 K, without spin–orbit coupling. The plasma frequency is Drude's, unscreened. All electrons are taken to have one mean free path λ, which isn't calculated. Correlations that make electrons heavier are left out.", "These are the figures of the magnetic order that is given, and can change much with that order.", "The remaining notes are on the crystal's structure and ground state.", "r²SCAN can give a metal moments that are too large, or that the real one lacks, and can choose the wrong order."], "values": {"plasma_frequency_eV": 3.04, "rms_fermi_velocity_1e5_m_per_s": 3.85, "resistivity_times_mean_free_path_1e-16_ohm_m2": 22.0, "lowest_plasma_frequency_eV": 2.54, "highest_plasma_frequency_eV": 3.37, "resistivity_times_mean_free_path_along_best_axis_1e-16_ohm_m2": 19.4, "resistivity_times_mean_free_path_along_worst_axis_1e-16_ohm_m2": 29.0}, "structure": {"cell": {"a": 7.168, "b": 9.182, "c": 3.299}, "sites": [["Zr", "4i", 0, 0.1985, 0], ["Cr", "4g", 0.3286, 0, 0], ["B", "4h", 0.1211, 0, 0.5], ["B", "4j", 0, 0.4064, 0.5], ["B", "8q", 0.2245, 0.3413, 0.5]], "relaxed_in": "r²SCAN", "starting_structure": "a calculated one, made by putting other elements into a structure from the Materials Project or the Crystallography Open Database and relaxing it with the learned potential PET-OMat"}, "ground_state": {"method": "r²SCAN", "program": "dft", "energy_above_hull_meV_per_atom": 0, "magnetic_order": "antiferromagnetic"}, "notes_on_the_results": {"notes": ["The plasma frequency is 3.37 eV along a, 3.14 along c and 2.54 along b, with a root mean square of 3.04. On their own k-mesh, these sums have 0.22 states per eV and atom at the Fermi level.", "The resistivity times λ is 19.4 × 10⁻¹⁶ Ω m² along a, 19.9 along c and 29.0 along b, with a harmonic mean of 22.0."]}, "run_times": {"this_property": ["r²SCAN single point with band energies, 5 runs (24 atoms, 400 k-points, spin-polarised): from 31 s (bands at 72 k-points) to 68 s (bands at 420 k-points) on 16 vCPUs (AMD EPYC), summing to 4.0 min.", "BoltzTraP2, band interpolation and Boltzmann transport, 3 runs (24 atoms): from 3 s (12 bands, 72 irreducible k-points) to 5 s (12 bands, 180 irreducible k-points) on 4 vCPUs (Intel Xeon), summing to 12 s.", "Together these used 65 vCPU-minutes."]}}